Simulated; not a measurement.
{"formula": "AcCuOS", "space_group": "P4/nmm", "property": "elastic stiffness", "method": {"name": "r²SCAN, from the stresses under strains of about 1% with the atoms relaxed, at 0 K", "program": "dft", "known_error": "In our tests of r²SCAN on semiconductors and insulators without moments, the bulk modulus was typically 6% from the measured one (167 crystals), and the shear modulus 4%, mostly too high (57)."}, "notes": ["The constants are the independent ones, in Voigt's notation, with x along a and y in the plane of a and b.", "The first three moduli are a polycrystal's, as Hill's means of Reuss's and Voigt's bounds, and they give the sound speeds and the Debye temperature. The hydrostatic bulk modulus is a single crystal's, in the limit of zero pressure. The minimum conductivity is Cahill's estimate of what vibrations alone would carry in the same solid fully disordered, at high temperature, and isn't the crystal's.", "An elastically stable crystal can still have unstable vibrations.", "The values leave out spin–orbit coupling.", "The remaining notes are on the crystal's structure and ground state.", "r²SCAN puts Cu's and Ag's filled d levels too high, so such a compound's gap is typically 0.6 to 1.1 eV too narrow, and can close."], "structure": {"origin_choice": 2, "cell": {"a": 4.085, "c": 8.706}, "sites": [["Cu", "2a", 0.75, 0.25, 0], ["Ac", "2c", 0.25, 0.25, 0.3462], ["O", "2b", 0.75, 0.25, 0.5], ["S", "2c", 0.25, 0.25, 0.8508]], "relaxed_in": "r²SCAN", "starting_structure": "a calculated one from the Alexandria database"}, "values": {"bulk_modulus_GPa": 84.8, "shear_modulus_GPa": 39.8, "young_modulus_GPa": 103, "poisson_ratio": 0.3, "elastically_stable": true, "elastic_constants_GPa": {"C11": 161, "C12": 49.6, "C13": 60.5, "C33": 109, "C44": 37.8, "C66": 41.1}, "density_g_per_cm3": 7.74, "hydrostatic_bulk_modulus_GPa": 83.7, "bulk_modulus_bounds_GPa": [83.7, 85.8], "shear_modulus_bounds_GPa": [39.0, 40.7], "universal_anisotropy_index": 0.24, "bulk_over_shear_modulus": 2.13, "young_moduli_along_x_y_z_GPa": [126, 126, 73.9], "linear_compressibilities_along_x_y_z_per_TPa": [3.09, 3.09, 5.77], "longitudinal_sound_speed_km_per_s": 4.22, "transverse_sound_speed_km_per_s": 2.27, "mean_sound_speed_km_per_s": 2.53, "debye_temperature_K": 287, "minimum_lattice_thermal_conductivity_W_per_m_K": 0.71}, "ground_state": {"method": "r²SCAN", "program": "dft", "energy_above_hull_meV_per_atom": 0, "magnetic_order": "none"}, "run_times": {"this_property": ["r²SCAN relaxation in a fixed cell for the elastic constants, 2 runs (8 atoms, 128 k-points): 26 s (7 steps) and 39 s (8 steps) on 16 vCPUs (Intel Xeon).", "r²SCAN relaxation in a fixed cell for the elastic constants, 3 runs (8 atoms, 128 k-points): from 25 s (1 step) to 2.6 min (5 steps) on 4 vCPUs (Intel Xeon), summing to 4.3 min.", "Together these used 35 vCPU-minutes."]}}